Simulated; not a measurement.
{"formula": "Tl3In(AsO4)2", "space_group": "C2/m", "property": "effective masses", "method": {"name": "r²SCAN without spin–orbit coupling or phonons, as the bare bands' conductivity masses, averaged over each edge's carriers at 300 K", "program": "The DFT code and BoltzTraP2 26.3.1", "known_error": "In our tests against HSE06 with spin–orbit coupling, r²SCAN's mean masses were 8% off for the electrons of 12 semiconductors and 13% off for the holes of nine, which were mostly too light."}, "notes": ["A carrier's mass is the harmonic mean over directions.", "The distance to the next band is the least at one k-point, among the states within 0.1 eV of the edge.", "Spin–orbit coupling on its heavy atoms can change the masses markedly.", "Coordinates of k are in the reciprocal axes of the conventional cell.", "The remaining notes are on the crystal's structure and ground state.", "The gap in r²SCAN is typically 20 to 30% too narrow, by our tests.", "With spin–orbit coupling a gap in r²SCAN is usually too narrow, so it needn't be nearer the real one than the gap without."], "structure": {"cell": {"a": 9.388, "b": 5.774, "c": 8.405, "beta": 90.59}, "sites": [["Tl", "2a", 0, 0, 0], ["Tl", "4i", 0.3097, 0, 0.7932], ["In", "2c", 0, 0, 0.5], ["As", "4i", 0.3467, 0, 0.3153], ["O", "4i", 0.2294, 0, 0.4655], ["O", "4i", 0.2662, 0, 0.1369], ["O", "8j", 0.0426, 0.2634, 0.6779]], "relaxed_in": "r²SCAN", "starting_structure": "a calculated one, made by putting other elements into a structure from the Materials Project or the Crystallography Open Database and relaxing it with the learned potential PET-OMat"}, "values": {"electron_mass_mₑ": 1.1, "electron_masses_by_direction_mₑ": {"at 10° from the normal to the bc plane": 0.74, "at 10° from c": 1.4, "along b": 1.6}, "electron_density_of_states_mass_mₑ": 1.9, "effective_density_of_conduction_states_at_300_K_per_cm3": 6.3e+19, "conduction_bottom_at": "zone-boundary point k = (0.5, 0.5, −0.5)", "distance_to_the_next_conduction_band_eV": 0.82, "hole_mass_mₑ": 1.7, "hole_masses_by_direction_mₑ": {"at 2° from the normal to the ab plane": 1.1, "at 2° from a": 2.3, "along b": 2.8}, "hole_density_of_states_mass_mₑ": 4.2, "effective_density_of_valence_states_at_300_K_per_cm3": 2.1e+20, "valence_top_at": "near k = (0.83, 0.33, −0.46)", "distance_to_the_next_valence_band_eV": 0.01}, "ground_state": {"method": "r²SCAN", "program": "dft", "energy_above_hull_meV_per_atom": 16, "magnetic_order": "none"}, "run_times": {"this_property": ["r²SCAN single point with band energies, 5 runs (14 atoms, 48 k-points): from 7 s (bands at 72 k-points) to 16 s (bands at 320 k-points) on 16 vCPUs (Intel Xeon), summing to 63 s.", "r²SCAN single point with band energies (14 atoms, 48 k-points, bands at 1 k-point): 8 s on 4 vCPUs (Intel Xeon).", "BoltzTraP2, band interpolation and Boltzmann transport (14 atoms, 3 bands, 570 irreducible k-points): 4 s on 4 vCPUs (AMD EPYC).", "Together these used 18 vCPU-minutes."]}}